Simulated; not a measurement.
{"layers_of": "F", "formula": "F", "series": "Only the coverage changes.", "face": "Al₃Ta(110)", "about": "Part of a network of reactions for the thermal atomic layer deposition of Al3Ta on itself. The slab was cut from the crystal at rev-vdW-DF2's lattice (a = 3.846, c = 8.550 Å), and is 8.1 Å thick, with its lowest 57% of atoms held and Al outermost. In rev-vdW-DF2 it had the lowest surface energy of 23 endings of 9 low-index faces that aren't polar, each in its smallest cell, at chemical potentials midway between those of the film's equilibria with its two neighbouring solids. In rev-vdW-DF2's tests of this slab with Cl, CO and an adatom, a finer k-mesh than the energies' moved an energy of adsorption by up to 0.01 eV (0.7%), a wider cell (where the site was the same) by 0.01 eV (0.6%), and more held layers by 0.04 eV (2.3%), where the percentages are of those energies' mean size.", "method": "Plane-wave PAW DFT in our DFT code. rev-vdW-DF2 made the structures and vibrations, from starts that learned potentials proposed, and r²SCAN+rVV10, optB88-vdW and RPBE are single points on those structures. optB88-vdW is close kin to rev-vdW-DF2, so their agreement shows little. RPBE has no dispersion, so it binds large fragments too weakly, to the slab and to each other. A star marks what is adsorbed. Energies are electronic, with no zero-point energy unless they say so. PET-MAD ran with D3 dispersion. The slab is Al66Ta18, with its lowest 48 atoms held, in a cell of 1.40 nm² by 22.5 Å, with a dipole correction. Its k-mesh is 2×2 shifted for structures and 3×3 for energies, which are extrapolated from a Gaussian smearing of 0.2 eV. Each energy had a search for lower electronic states. rev-vdW-DF2's also tested for a magnet, and the other methods have spin only where it found one. Each layer is the lowest that was found with every copy whole and touching the slab, and with no atom of the slab over about 1.8 Å from its site. It has to repeat with the cell, so an order that doesn't fit is missed. Copies may not come within bonding distance, of about 1.25 single bonds, except by metal, Si or B atoms, or as bare P. Nothing here tests a layer against breaking up, or against a compound of the film.", "known_errors": ["Against 9 binding energies of H, O and small molecules on Ru, Rh and Ir, derived from measurements, the mean absolute error was 0.33 eV (29% of the mean size) in rev-vdW-DF2, 0.49 (43%) in r²SCAN+rVV10, 0.33 (29%) in optB88-vdW and 0.29 (25%) in RPBE. In rev-vdW-DF2, all of them were too strong. RPBE's error is mostly that of NH₃ and two alkanes, which it binds too weakly or not at all. In rev-vdW-DF2, 7 differences between them of over 0.2 eV (0.61 on average) were 25% off, and 100% had the right sign. So rev-vdW-DF2 missed our pass mark (0.2 eV and 25%, with differences under 50% off and 85% right in sign). Trends between faces are barely tested. No measured case had a halogen, a precursor or a large ligand, or was on Mo or a compound.", "Against the 7 densest layers seen in vacuum on Ru and Rh, the mean absolute error was 0.10 of a layer (17% of the mean size) in rev-vdW-DF2, 0.14 (23%) in r²SCAN+rVV10, 0.10 (17%) in optB88-vdW and 0.08 (14%) in RPBE. Ours end where one more molecule binds by under 30 kT, partly at assumed temperatures, and Cl's and Br's were 56% and 31% too dense in rev-vdW-DF2, though slow sticking may limit the measured ones. Against 2 measured falls of binding with coverage on Ru, the mean absolute error was 0.18 eV (41% of the mean size) in rev-vdW-DF2, 0.15 (34%) in r²SCAN+rVV10, 0.18 (40%) in optB88-vdW and 0.07 (16%) in RPBE. So rev-vdW-DF2 met our pass mark (20% in the layers, and 0.2 eV and 50% in the falls). No measured case was of a large ligand, or on Mo or a compound.", "For 42 random fragments and faces, a search twice as long from another seed differed by 0.010 eV a copy on average over 216 counts (4% of their mean change with coverage), and 0.24 at worst, where no atom of the slab had moved by over 0.8 Å. Where one had, it was 0.037 eV a copy on average over 69 counts (11% of their mean change with coverage), and 0.23 at worst.", "In 54 random cases with no spin in the narrower cells, VASP's r²SCAN+rVV10 gave the changes in a copy's mean energy with coverage within 0.011 eV of this program's on average (2.4% of their mean size), and 0.05 eV at worst."], "search": "At each count the learned potential PET-MAD began 64 to 112 relaxations, of ordered and random arrangements and of changes to the lowest. Another learned potential also ranked the lowest, with short anneals. DFT relaxed up to 4 of each count, and a lower one may exist.", "reaction": "½ F2(g) → F*", "how_to_read": "A further copy's energy is the mean for those added since the row before. Structures have z from the clean slab's highest atom. Only the last listed copy vibrates, with everything else still, and it needn't be a typical one.", "clean_face_in_rev-vdW-DF2": {"sides_Å": [[10.88, 0.0], [-2.72, 12.82]], "repeats_of_its_smallest_cell": 6, "work_function_eV": 4.01, "highest_atoms_Å": "Ta 2.72 0.00 -1.26; Ta 8.16 0.00 -1.26; Ta 5.44 4.28 -1.26; Ta 0.00 4.27 -1.26; Ta 2.72 8.55 -1.26; Ta 8.16 8.55 -1.26; Al 5.44 0.00 -1.05; Al 0.00 0.00 -1.05; Al 8.16 4.28 -1.05; Al 2.72 4.27 -1.05; Al 5.44 8.55 -1.05; Al 0.00 8.55 -1.05; Al 6.80 2.14 0.00; Al 1.36 2.14 0.00; Al -1.36 6.41 0.00; Al 4.08 6.41 0.00; Al 6.80 10.69 0.00; Al 1.36 10.69 0.00; Al 4.08 2.14 0.00; Al 9.52 2.14 0.00; Al 6.80 6.41 0.00; Al 1.36 6.41 0.00; Al 4.08 10.69 0.00; Al -1.36 10.69 0.00"}, "layers": [{"copies": 1, "per_nm²": 0.7, "each_further_copy_eV": {"rev-vdW-DF2": -4.4, "r²SCAN+rVV10": -4.56, "optB88-vdW": -4.47, "RPBE": -4.14, "range": "0.42 eV, 10% of their mean size (0.16 eV without RPBE)", "signs": "agree"}, "in_rev-vdW-DF2": {"copies_by_their_bonds": {"F to 2 Al": 1}, "bonds_to_the_slab_Å": {"F–Al": "1.91"}, "mean_bader_charge_e": -0.98, "work_function_eV": 4.14, "largest_move_of_a_slab_atom_Å": 0.09, "the_last_copy's_wavenumbers_cm-1": "143 206 358", "structure_Å": "F 5.44 10.43 1.40"}}, {"copies": 6, "per_nm²": 4.3, "each_further_copy_eV": {"rev-vdW-DF2": -4.42, "r²SCAN+rVV10": -4.62, "optB88-vdW": -4.5, "RPBE": -4.13, "range": "0.49 eV, 11% of their mean size (0.20 eV without RPBE)", "signs": "agree"}, "mean_of_all_copies_eV": {"rev-vdW-DF2": -4.42, "r²SCAN+rVV10": -4.61, "optB88-vdW": -4.5, "RPBE": -4.13}, "in_rev-vdW-DF2": {"copies_by_their_bonds": {"F to 2 Al": 6}, "bonds_to_the_slab_Å": {"F–Al": "1.86 to 1.90"}, "to_the_nearest_other_copy_Å": "2.79 to 2.86", "mean_bader_charge_e": -0.97, "work_function_eV": 4.7, "largest_move_of_a_slab_atom_Å": 0.2, "the_last_copy's_wavenumbers_cm-1": "144 304 385", "structure_Å": "F 5.40 1.89 1.42; F 8.16 6.06 1.41; F 5.44 6.70 1.42; F 8.20 2.45 1.39; F 2.72 6.08 1.43; F 0.00 6.73 1.44"}}, {"copies": 9, "per_nm²": 6.5, "each_further_copy_eV": {"rev-vdW-DF2": -4.35, "r²SCAN+rVV10": -4.54, "optB88-vdW": -4.43, "RPBE": -4.04, "range": "0.50 eV, 12% of their mean size (0.19 eV without RPBE)", "signs": "agree"}, "mean_of_all_copies_eV": {"rev-vdW-DF2": -4.4, "r²SCAN+rVV10": -4.59, "optB88-vdW": -4.48, "RPBE": -4.1}, "in_rev-vdW-DF2": {"copies_by_their_bonds": {"F to 2 Al": 9}, "bonds_to_the_slab_Å": {"F–Al": "1.86 to 1.89"}, "to_the_nearest_other_copy_Å": "2.78 to 3.72", "mean_bader_charge_e": -0.97, "work_function_eV": 4.97, "largest_move_of_a_slab_atom_Å": 0.19, "the_last_copy's_wavenumbers_cm-1": "144 316 388", "structure_Å": "F 8.16 6.16 1.35; F 0.00 10.42 1.43; F 8.16 11.01 1.39; F 0.00 1.79 1.40; F 8.16 2.44 1.41; F 2.72 2.42 1.42; F 2.72 11.03 1.42; F 5.44 10.42 1.43; F 5.44 1.79 1.41"}}, {"copies": 12, "per_nm²": 8.6, "each_further_copy_eV": {"rev-vdW-DF2": -4.36, "r²SCAN+rVV10": -4.57, "optB88-vdW": -4.44, "RPBE": -4.05, "range": "0.52 eV, 12% of their mean size (0.21 eV without RPBE)", "signs": "agree"}, "mean_of_all_copies_eV": {"rev-vdW-DF2": -4.39, "r²SCAN+rVV10": -4.58, "optB88-vdW": -4.47, "RPBE": -4.09}, "in_rev-vdW-DF2": {"copies_by_their_bonds": {"F to 2 Al": 12}, "bonds_to_the_slab_Å": {"F–Al": "1.86"}, "to_the_nearest_other_copy_Å": "2.79", "mean_bader_charge_e": -0.96, "work_function_eV": 5.18, "largest_move_of_a_slab_atom_Å": 0.17, "the_last_copy's_wavenumbers_cm-1": "140 318 390", "structure_Å": "F 2.73 6.10 1.40; F 2.73 2.45 1.40; F 8.16 11.00 1.40; F 5.44 10.38 1.40; F 8.16 6.10 1.40; F 0.01 6.73 1.40; F 8.16 2.45 1.40; F 5.44 6.73 1.40; F 5.44 1.83 1.40; F 0.00 1.83 1.40; F 0.01 10.38 1.40; F 2.72 11.00 1.40"}}, {"copies": 15, "per_nm²": 10.8, "mean_of_all_copies_eV": {"rev-vdW-DF2": -4.38, "r²SCAN+rVV10": -4.57, "optB88-vdW": -4.48, "RPBE": -4.05}, "in_rev-vdW-DF2": {"copies_by_their_bonds": {"F to 2 Al": 13, "F to 1 Al and 1 Ta": 2}, "bonds_to_the_slab_Å": {"F–Al": "1.75 to 2.03", "F–Ta": "2.26 to 2.32"}, "to_the_nearest_other_copy_Å": "2.40 to 2.78", "mean_bader_charge_e": -0.94, "work_function_eV": 4.76, "largest_move_of_a_slab_atom_Å": 1.47, "the_last_copy_is_bonded": "F to 1 Al and 1 Ta", "the_last_copy's_wavenumbers_cm-1": "163 288 436", "structure_Å": "F 8.07 2.57 1.32; F 5.46 1.81 1.55; F 5.46 10.63 1.63; F 2.73 10.99 1.42; F -0.18 2.01 1.55; F 3.13 1.29 0.49; F 8.06 11.82 1.76; F 4.44 4.18 2.14; F 8.24 6.12 1.38; F 2.31 3.10 1.84; F 5.60 6.65 1.62; F -0.06 10.51 1.56; F 0.13 6.78 1.38; F 2.85 6.22 1.33; F -2.48 9.77 0.50"}}, {"copies": 18, "per_nm²": 12.9, "mean_of_all_copies_eV": {"rev-vdW-DF2": -4.33, "r²SCAN+rVV10": -4.55, "optB88-vdW": -4.43, "RPBE": -3.98}, "in_rev-vdW-DF2": {"copies_by_their_bonds": {"F to 2 Al": 14, "F to 1 Al and 1 Ta": 4}, "bonds_to_the_slab_Å": {"F–Al": "1.76 to 2.00", "F–Ta": "2.12 to 2.30"}, "to_the_nearest_other_copy_Å": "2.34 to 2.71", "mean_bader_charge_e": -0.92, "work_function_eV": 4.85, "largest_move_of_a_slab_atom_Å": 1.65, "the_last_copy_is_bonded": "F to 2 Al", "the_last_copy's_wavenumbers_cm-1": "167 323 438", "structure_Å": "F 0.11 1.63 1.42; F 5.37 9.96 1.57; F 8.13 10.92 1.47; F 9.81 3.93 2.17; F 5.49 1.94 1.48; F 2.66 10.76 1.64; F 8.11 5.64 1.48; F 2.61 2.75 1.25; F 3.36 0.49 0.89; F 0.00 10.41 1.34; F 3.71 8.07 2.19; F -0.07 6.65 1.59; F 8.19 7.88 0.72; F 4.62 5.08 0.66; F 5.77 7.02 1.31; F 2.44 5.96 1.49; F 8.57 -0.69 0.64; F 8.19 2.03 1.25"}}, {"copies": 21, "per_nm²": 15.1, "mean_of_all_copies_eV": {"rev-vdW-DF2": -4.34, "r²SCAN+rVV10": -4.56, "optB88-vdW": -4.45, "RPBE": -3.98}, "in_rev-vdW-DF2": {"copies_by_their_bonds": {"F to 2 Al": 15, "F to 1 Al and 1 Ta": 3, "F to 1 Al": 2, "F to 2 Al and 1 Ta": 1}, "bonds_to_the_slab_Å": {"F–Al": "1.67 to 2.00", "F–Ta": "2.10 to 2.31"}, "to_the_nearest_other_copy_Å": "2.27 to 2.76", "copies_under_a_slab_atom": 1, "mean_bader_charge_e": -0.91, "work_function_eV": 5.54, "largest_move_of_a_slab_atom_Å": 1.58, "the_last_copy_is_bonded": "F to 2 Al", "the_last_copy's_wavenumbers_cm-1": "180 356 398", "structure_Å": "F -1.05 4.34 2.36; F 8.19 6.22 1.20; F 0.52 2.87 0.26; F 7.86 2.35 1.61; F 10.58 1.42 1.89; F 6.44 4.54 2.43; F 9.09 9.34 0.38; F 2.46 6.02 1.56; F 5.67 7.00 1.44; F 0.07 10.40 1.56; F 6.60 8.93 0.04; F 2.68 2.26 1.60; F 5.28 1.78 1.31; F 4.60 5.18 0.59; F 5.93 12.63 2.17; F 7.77 11.04 1.42; F 3.60 8.23 2.20; F 5.09 10.24 1.67; F 2.53 10.89 1.59; F -1.18 12.62 1.95; F -0.06 6.74 1.37"}}, {"copies": 24, "per_nm²": 17.2, "mean_of_all_copies_eV": {"rev-vdW-DF2": -4.27, "r²SCAN+rVV10": -4.48, "optB88-vdW": -4.39, "RPBE": -3.87}, "in_rev-vdW-DF2": {"copies_by_their_bonds": {"F to 2 Al": 17, "F to 2 Al and 1 Ta": 3, "F to 3 Al": 2, "F to 1 Al and 1 Ta": 2}, "bonds_to_the_slab_Å": {"F–Al": "1.77 to 2.05", "F–Ta": "2.21 to 2.47"}, "to_the_nearest_other_copy_Å": "2.29 to 2.67", "mean_bader_charge_e": -0.92, "work_function_eV": 4.81, "largest_move_of_a_slab_atom_Å": 1.64, "the_last_copy_is_bonded": "F to 2 Al and 1 Ta", "the_last_copy's_wavenumbers_cm-1": "170 253 368", "structure_Å": "F 4.63 6.68 1.65; F 1.95 6.29 1.66; F 5.15 10.41 1.47; F 2.64 10.86 1.27; F 1.07 9.44 0.03; F 0.00 7.38 0.64; F 6.46 8.54 0.07; F 3.49 4.98 0.14; F 7.35 6.69 1.79; F -0.46 10.69 1.52; F 0.77 4.13 2.21; F 7.75 10.93 1.58; F 1.01 12.63 2.09; F 6.02 4.46 2.23; F -1.15 5.84 1.90; F 5.98 12.95 2.11; F 9.04 8.61 2.12; F 5.50 1.15 0.74; F 1.94 1.77 1.78; F 4.24 2.70 1.86; F 1.03 -0.04 0.08; F 7.38 2.41 1.71; F 10.20 1.99 1.59; F 8.97 3.46 0.08"}}, {"copies": 26, "per_nm²": 18.6, "mean_of_all_copies_eV": {"rev-vdW-DF2": -4.25, "r²SCAN+rVV10": -4.48, "optB88-vdW": -4.37, "RPBE": -3.85}, "in_rev-vdW-DF2": {"copies_by_their_bonds": {"F to 2 Al": 17, "F to 2 Al and 1 Ta": 3, "F to 1 Al and 1 Ta": 3, "F to 3 Al": 2, "F to 1 Al": 1}, "bonds_to_the_slab_Å": {"F–Al": "1.67 to 2.05", "F–Ta": "2.25 to 2.42"}, "to_the_nearest_other_copy_Å": "2.28 to 2.68", "copies_under_a_slab_atom": 1, "mean_bader_charge_e": -0.91, "work_function_eV": 5.12, "largest_move_of_a_slab_atom_Å": 1.65, "the_last_copy_is_bonded": "F to 2 Al and 1 Ta", "the_last_copy's_wavenumbers_cm-1": "214 276 437", "structure_Å": "F -0.41 10.50 1.58; F 8.18 11.94 1.71; F 1.71 1.49 1.97; F 0.97 12.55 2.07; F 10.10 2.16 1.71; F 8.60 0.00 2.02; F 1.19 9.47 0.00; F 2.77 3.04 0.62; F 9.11 8.41 2.56; F 2.66 10.84 1.47; F 6.48 8.10 0.07; F 5.41 10.34 1.54; F 4.72 1.93 1.67; F 9.09 4.00 0.10; F 0.89 4.07 2.21; F 7.36 2.25 1.54; F 0.27 7.42 0.78; F 6.47 0.02 0.07; F 7.60 6.43 1.65; F 3.65 5.18 -0.05; F -0.93 5.83 1.90; F 3.49 8.46 2.00; F 4.92 6.55 1.52; F 2.17 6.17 1.74; F 6.02 4.31 2.06; F -3.01 10.11 0.39"}}, {"copies": 28, "per_nm²": 20.1, "mean_of_all_copies_eV": {"rev-vdW-DF2": -4.22, "r²SCAN+rVV10": -4.45, "optB88-vdW": -4.35, "RPBE": -3.81}, "in_rev-vdW-DF2": {"copies_by_their_bonds": {"F to 2 Al": 18, "F to 3 Al": 4, "F to 1 Al and 1 Ta": 3, "F to 2 Al and 1 Ta": 3}, "bonds_to_the_slab_Å": {"F–Al": "1.79 to 2.32", "F–Ta": "2.19 to 2.37"}, "to_the_nearest_other_copy_Å": "2.27 to 2.67", "copies_under_a_slab_atom": 2, "work_function_eV": 4.86, "largest_move_of_a_slab_atom_Å": 1.73, "the_last_copy_is_bonded": "F to 2 Al", "the_last_copy's_wavenumbers_cm-1": "222 318 500", "structure_Å": "F 7.79 2.26 1.57; F 6.02 4.28 1.97; F 6.44 0.09 0.04; F 2.42 2.20 1.52; F 2.67 5.62 0.50; F 4.66 6.55 1.70; F 1.14 4.20 2.17; F 2.02 10.74 1.73; F 1.03 0.76 -0.01; F 6.57 12.92 2.21; F 4.58 11.29 1.96; F 9.15 4.15 0.04; F 1.81 6.86 2.20; F -0.76 10.50 1.70; F 7.44 6.31 1.77; F 10.45 2.22 1.56; F -2.77 11.48 0.54; F 0.84 9.46 -0.01; F 6.27 7.62 0.02; F 3.65 8.78 2.26; F 5.59 9.85 0.48; F 7.25 10.23 2.23; F -0.87 5.79 1.96; F 0.13 7.26 0.50; F -1.82 8.30 2.28; F 3.82 3.59 -0.06; F 0.65 12.75 1.95; F 5.15 1.89 1.48"}}], "denser_layers": "With 29 copies PET-MAD's relaxations left no such layer: one of the slab's atoms left its site (32 starts). DFT didn't try that count. So the last row is where the search ended, and a real layer may saturate before or after it.", "lower_structures": ["In rev-vdW-DF2, with 24 in the cell, a start in which one of the slab's atoms left its site ended 0.58 eV a cell lower, so that layer is at best metastable."], "whether_the_methods_agree_on_further_copies": {"margin_eV": 0.05, "on_each_member's_sign": {"agree": 4, "disagree": 0}, "on_each_pair's_order": {"agree": 1, "disagree": 0, "too_close_to_tell": 5}}, "doubts": ["Some of these results are doubtful; see the notes after them."], "notes_on_the_results": {"doubts": ["With 15, 18, 21, 24, 26, 28 in the cell, atoms of the slab move by up to 1.7 Å, which the listed structures don't show. So those energies include a lifting of atoms or a rebuilding of the face, which wasn't searched for itself. They can lie several eV a cell above the lowest, so no further copy's energy is listed between such a row and the next."]}, "run_times": ["a search for a fragment's layers with the learned potential PET-MAD (114 atoms): 6,255 s on 16 vCPUs (AMD EPYC).", "anneals by molecular dynamics, and relaxations with a learned potential, and not DFT, 10 runs (85 to 112 atoms): 93 to 155 s each on one shared H100.", "relaxations with a learned potential, and not DFT, 10 runs (85 to 112 atoms): 1 to 3 s each on one shared H100.", "rev-vdW-DF2 relaxation of a slab in our DFT code, 40 runs (84 to 112 atoms): 35 to 224 s each on 16 vCPUs (AMD EPYC).", "rev-vdW-DF2 single point on a slab in our DFT code, with a search for lower electronic states, 12 runs (84 to 112 atoms): 15 to 417 s each on 16 vCPUs (AMD EPYC).", "r²SCAN+rVV10 single point on a slab in our DFT code, with a search for lower electronic states, 11 runs (84 to 112 atoms): 89 to 276 s each on 16 vCPUs (AMD EPYC).", "optB88-vdW single point on a slab in our DFT code, with a search for lower electronic states, 11 runs (84 to 112 atoms): 43 to 95 s each on 16 vCPUs (AMD EPYC, Intel Xeon).", "RPBE single point on a slab in our DFT code, with a search for lower electronic states, 11 runs (84 to 112 atoms): 25 to 67 s each on 16 vCPUs (AMD EPYC).", "rev-vdW-DF2 force constants of an adsorbate by finite differences in our DFT code, 10 runs (85 to 112 atoms): 94 to 140 s each on 16 vCPUs (AMD EPYC)."]}